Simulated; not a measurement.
{"formula": "Mg14FeVO16", "space_group": "Pmmm", "property": "relaxed structure and formation energy", "method": {"name": "r²SCAN+U (U = 2.5 eV on Fe and 1 eV on V)", "program": "dft", "known_error": "On oxides and halides with a U in our tests, it missed measured formation enthalpies by 0.03 eV per atom and volumes by 1% on average. Its competing phases and elements may have used any of our builds. Put on one zero, their energies agreed within 0.13 meV per atom in nine of ten, but about one magnetic run in fifty ended in another state."}, "notes": ["A learned potential took the relaxation's first steps, and DFT finished it. No distortion of lower symmetry was looked for, except any that an order of spins or orbitals brings, so the crystal may be unstable against one.", "The hull is built from a list of measured and predicted phases of these elements, in the same method. Most of those were relaxed by a learned potential and then loosely by DFT, which in a few left the potential's cell as it was.", "The energies of the metals with a U, and of O₂, F₂ and Cl₂, each have a shift that is fitted to measured formation enthalpies.", "A label such as Mg1 counts that element's sites, in the structure's order.", "The formation energy is relative to hcp Mg, Fe's fitted energy, V's fitted energy and O₂'s fitted energy.", "In our tests on oxides, the gap in r²SCAN with a U missed measured ones by 0.5 eV on average, and was about as often too wide as too narrow.", "r²SCAN+U can choose the wrong magnetic order, or give one to a crystal that really has none."], "caution": "Some of these results are doubtful; see the notes after them.", "values": {"formation_energy_eV_per_atom": -2.881, "energy_above_hull_meV_per_atom": 31, "band_gap_eV": 2.53, "density_g_per_cm3": 3.87, "volume_Å3_per_atom": 9.42, "magnetic_order": "antiferromagnetic", "kind_of_order_is_decided_in_this_method": true, "net_moment_μB_per_formula_unit": 0.0, "dimensions_of_bonding": 3, "is_polar": false, "nearest_neighbours_Å": {"Mg–O": 2.05, "Fe–O": 2.08, "V–O": 2.12}, "neighbours": {"Mg1, Mg2, Mg3, Mg4, Mg5, Mg6 and Mg7": "6 O at 2.05 to 2.13 Å [MgO₆ octahedron]", "Fe": "6 O (2 at 2.08, 2 at 2.12 and 2 at 2.18 Å) [FeO₆ octahedron]", "V": "6 O (2 at 2.12, 2 at 2.13 and 2 at 2.15 Å) [VO₆ octahedron]", "O1, O3, O5 and O9": "6 Mg at 2.10 to 2.12 Å", "O2": "4 Mg (2 at 2.09 and 2 at 2.11 Å) and 2 Fe at 2.12 Å", "O4": "4 Mg (2 at 2.11 and 2 at 2.12 Å) and 2 V at 2.12 Å", "O6": "1 Fe at 2.08 Å, 4 Mg (2 at 2.12 and 2 at 2.13 Å) and 1 V at 2.13 Å", "O7": "5 Mg (1 at 2.05, 2 at 2.10 and 2 at 2.12 Å) and 1 Fe at 2.18 Å", "O8": "5 Mg (1 at 2.08, 2 at 2.11 and 2 at 2.12 Å) and 1 V at 2.15 Å"}, "shortest_distances_of_other_pairs_Å": {"Mg–Mg": 2.97, "Mg–Fe": 2.98, "Mg–V": 2.99}, "lowest_mixture_of_other_formulas": [{"formula": "MgO", "space_group": "Fm-3m", "share_of_atoms": 0.875, "formation_energy_eV_per_atom": -3.047, "structure_is_from": "the Materials Project"}, {"formula": "FeV2O4", "space_group": "Fddd", "share_of_atoms": 0.109, "formation_energy_eV_per_atom": -2.248}, {"formula": "Fe", "share_of_atoms": 0.016}], "energy_above_that_mixture_meV_per_atom": 31}, "structure": {"cell": {"a": 4.234, "b": 8.413, "c": 8.465}, "sites": [["Mg", "1a", 0, 0, 0], ["Mg", "1e", 0, 0.5, 0], ["Mg", "2o", 0.5, 0.2495, 0], ["Mg", "2p", 0.5, 0.249, 0.5], ["Mg", "2s", 0.5, 0, 0.2504], ["Mg", "2t", 0.5, 0.5, 0.249], ["Mg", "4u", 0, 0.2491, 0.248], ["Fe", "1c", 0, 0, 0.5], ["V", "1g", 0, 0.5, 0.5], ["O", "1b", 0.5, 0, 0], ["O", "1d", 0.5, 0, 0.5], ["O", "1f", 0.5, 0.5, 0], ["O", "1h", 0.5, 0.5, 0.5], ["O", "2m", 0, 0.251, 0], ["O", "2n", 0, 0.2468, 0.5], ["O", "2q", 0, 0, 0.242], ["O", "2r", 0, 0.5, 0.2457], ["O", "4v", 0.5, 0.2504, 0.251]], "relaxed_in": "r²SCAN+U (U = 2.5 eV on Fe and 1 eV on V)", "before_relaxation": {"source": "a calculated one from the Materials Project", "space_group": "Pmmm", "cell": {"a": 4.236, "b": 8.411, "c": 8.454}, "sites": [["Mg", "1a", 0, 0, 0], ["Mg", "1e", 0, 0.5, 0], ["Mg", "2o", 0.5, 0.2499, 0], ["Mg", "2p", 0.5, 0.2478, 0.5], ["Mg", "2s", 0.5, 0, 0.2501], ["Mg", "2t", 0.5, 0.5, 0.2498], ["Mg", "4u", 0, 0.2486, 0.2474], ["Fe", "1c", 0, 0, 0.5], ["V", "1g", 0, 0.5, 0.5], ["O", "1b", 0.5, 0, 0], ["O", "1d", 0.5, 0, 0.5], ["O", "1f", 0.5, 0.5, 0], ["O", "1h", 0.5, 0.5, 0.5], ["O", "2m", 0, 0.2509, 0], ["O", "2n", 0, 0.2453, 0.5], ["O", "2q", 0, 0, 0.242], ["O", "2r", 0, 0.5, 0.2456], ["O", "4v", 0.5, 0.2501, 0.2508]]}}, "notes_on_the_results": {"notes": ["Through its 6 O, each Mg shares edges with 8 to 12 Mg, 0 to 2 Fe and 0 to 2 V, and corners with 4 to 6 Mg (Mg–O–Mg 176 to 180°), 0 to 2 Fe and 0 to 2 V. Through its 6 O, Fe shares edges with 12 Mg, and corners with 2 Mg, 2 Fe (Fe–O–Fe 180°) and 2 V. Through its 6 O, V shares edges with 12 Mg, and corners with 2 Mg, 2 Fe and 2 V (V–O–V 180°).", "Another structure of this formula, one from the Materials Project in space group P4/mmm, lies 1 meV per atom below the crystal, which counts as a tie, and has nearly the same volume.", "The lowest calculated mixture of competing phases rests on the fitted energy of Fe, with which that metal's compounds are usually off by 0.1 eV for each of its atoms, and seldom by over 0.3. Alloys and other metal-rich compounds of Fe are left out in r²SCAN+U, and one of them might lower the mixture.", "Occupations of the d shells' natural orbitals, out of 1 for each spin, with U = 2.5 eV on Fe and 1 eV on V: Fe, majority 1.00 × 4, 0.99 and minority 0.99, 0.14, 0.10, 0.05 × 2; V, majority 0.99, 0.98 × 2, 0.16, 0.15 and minority 0.14 × 2, 0.06 × 2, 0.05.", "The electrons with a U may settle in several states, and this is the lowest that a search found in this cell.", "Whether the band gap is direct is left open, since the calculated cell, of 64 atoms, is nearly 32 copies of a smaller one, whose bands it folds together."]}, "run_times": {"relaxation_and_ground_state": ["The learned potential PET-OMat, first guess at the structure, which DFT may not use (32 atoms): 16 s on 4 vCPUs (AMD EPYC).", "r²SCAN+U single point, 2 runs (32 atoms, spin-polarised): 32 s (32 k-points) and 89 s (45 k-points) on 4 vCPUs.", "r²SCAN+U single point (32 atoms, 32 k-points, spin-polarised): 5 s on one H100 GPU.", "r²SCAN+U search for the lowest filling of the orbitals, 3 runs (spin-polarised, light settings): from 86 s to 11 min (both of those: 32 atoms, 8 k-points) on 4 vCPUs, summing to 19 min.", "r²SCAN+U single point, 11 runs (spin-polarised): from 17 s (32 atoms, 32 k-points) to 8.5 min (64 atoms, 96 k-points) on 4 vCPUs, summing to 19 min.", "r²SCAN+U single point, 6 runs (spin-polarised): from 20 s (32 atoms, 32 k-points) to 94 s (128 atoms, 8 k-points, light settings) on 16 vCPUs, summing to 4.6 min.", "r²SCAN+U single point, 2 runs (spin-polarised): 4 s (64 atoms, 16 k-points, light settings) and 4 s (32 atoms, 32 k-points) on one H100 GPU.", "r²SCAN+U relaxation, 5 runs (spin-polarised): from 17 s (32 atoms, 45 k-points, 2 steps) to 88 s (64 atoms, 3×3×3 k-mesh, 8 steps) on 16 vCPUs, summing to 4.5 min.", "r²SCAN+U single point (32 atoms, 45 k-points, light settings): 27 s on 4 vCPUs (AMD EPYC).", "r²SCAN+U single point, 6 runs (spin-polarised, light settings): from 16 s (32 atoms, 45 k-points) to 34 s (64 atoms, 16 k-points) on 16 vCPUs (AMD EPYC), summing to 2.5 min.", "r²SCAN+U single point with band energies, 2 runs (64 atoms, 96 k-points, spin-polarised): 79 s (bands at 29 k-points) and 84 s (bands at 42 k-points) on 16 vCPUs.", "Together these used 6.5 vCPU-hours and 14 s of an H100."]}}